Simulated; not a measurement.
{"formula": "MgFeCo2C", "space_group": "C2/m", "property": "relaxed structure and formation energy", "method": {"name": "r²SCAN", "program": "dft", "known_error": "On magnetic metals in our tests, it missed measured formation enthalpies by 0.08 eV per atom and volumes by 2% on average. Its competing phases and elements may have used any of our builds. Put on one zero, their energies agreed within 0.13 meV per atom in nine of ten, but about one magnetic run in fifty ended in another state."}, "notes": ["A learned potential took the relaxation's first steps, and DFT finished it. No distortion of lower symmetry was looked for, except any that an order of spins or orbitals brings, so the crystal may be unstable against one.", "The hull is built from a list of measured and predicted phases of these elements, in the same method. Most of those were relaxed by a learned potential and then loosely by DFT, which in a few left the potential's cell as it was.", "In our tests the cohesive energies of 22 transition metals missed by 0.4 eV per atom on average, and a compound carries its elements' errors in proportion.", "The states at the Fermi level are averaged over about 0.1 eV.", "Our list of phases has no other structure of this formula, so none was compared.", "r²SCAN puts the magnetic metals Cr, Fe and Co too low in energy beside many of their compounds, so one that has been made can seem unstable, most of all where that element is among its competing phases. In our tests, the formation energies of CoSb, Co₂P, Zr₂Co, HfCo₂, FeGe, FeSi and Cr₃Si lay about 0.1 to 0.2 eV per atom above measured ones, but those of Pt's alloys with Cr or Fe (CrPt₃, FePt, FePt₃ and Fe₃Pt) lay about as far below.", "r²SCAN can give a metal moments that are too large, or that the real one lacks, and can choose the wrong order."], "structure": {"cell": {"a": 5.4, "b": 5.48, "c": 3.832, "beta": 93.09}, "sites": [["Mg", "2a", 0, 0, 0], ["Fe", "2b", 0, 0.5, 0], ["Co", "4f", 0.25, 0.25, 0.5], ["C", "2d", 0, 0.5, 0.5]], "relaxed_in": "r²SCAN", "before_relaxation": {"source": "a calculated one from the Alexandria database", "space_group": "P4/mmm", "cell": {"a": 3.796, "c": 3.782}, "sites": [["Mg", "1a", 0, 0, 0], ["Fe", "1c", 0.5, 0.5, 0], ["Co", "2e", 0, 0.5, 0.5], ["C", "1d", 0.5, 0.5, 0.5]]}}, "values": {"formation_energy_eV_per_atom": 0.075, "energy_above_hull_meV_per_atom": 164, "cohesive_energy_eV_per_atom": 4.61, "band_gap_eV": 0.0, "states_at_fermi_level_per_eV_per_atom": 0.33, "unenhanced_sommerfeld_coefficient_mJ_per_K2_per_mol_of_atoms": 0.77, "density_g_per_cm3": 6.16, "volume_Å3_per_atom": 11.32, "magnetic_order": "antiferromagnetic", "kind_of_order_is_decided_in_this_method": true, "net_moment_μB_per_formula_unit": 0.0, "dimensions_of_bonding": 3, "is_polar": false, "nearest_neighbours_Å": {"Co–C": 1.92, "Fe–C": 1.92, "Mg–Co": 2.66}, "neighbours": {"Mg": "8 Co (4 at 2.66 and 4 at 2.77 Å) and 4 Fe (2 at 2.70 and 2 at 2.74 Å) [cuboctahedron]", "Fe": "2 C at 1.92 Å (180° apart), 8 Co (4 at 2.66 and 4 at 2.77 Å) and 4 Mg (2 at 2.70 and 2 at 2.74 Å)", "Co": "2 C at 1.92 Å (180° apart), 4 Mg (2 at 2.66 and 2 at 2.77 Å), 4 Fe (2 at 2.66 and 2 at 2.77 Å) and 4 Co (2 at 2.70 and 2 at 2.74 Å)", "C": "2 Fe at 1.92 Å and 4 Co at 1.92 Å [CFe₂Co₄ octahedron]"}, "shortest_distances_of_other_pairs_Å": {"Mg–Mg": 3.83, "Fe–Fe": 3.83}, "lowest_mixture_of_other_formulas": [{"formula": "Fe3Co4", "space_group": "I4/mmm", "share_of_atoms": 0.467, "formation_energy_eV_per_atom": -0.189, "structure_is_from": "Alexandria"}, {"formula": "C", "share_of_atoms": 0.2}, {"formula": "Mg", "share_of_atoms": 0.2}, {"formula": "Co", "share_of_atoms": 0.133}], "energy_above_that_mixture_meV_per_atom": 164}, "notes_on_the_results": {"notes": ["The crystal's relaxation began in space group P4/mmm with 5 atoms in the primitive cell, and didn't keep that symmetry.", "The formation energy is relative to hcp Mg, ferromagnetic bcc Fe, ferromagnetic fcc Co (lower in r²SCAN than its usual form) and graphite."]}, "run_times": {"relaxation_and_ground_state": ["The learned potential PET-OMat, first guess at the structure, which DFT may not use (5 atoms): 12 s on 4 vCPUs (AMD EPYC).", "r²SCAN single point, 19 runs: from 6 s (5 atoms, 588 k-points, light settings) to 23 s (10 atoms, 320 k-points, spin-polarised, light settings) on 4 vCPUs (AMD EPYC), summing to 4.3 min.", "r²SCAN single point, 4 runs (10 atoms, spin-polarised): from 8 s (300 k-points, light settings) to 16 s (810 k-points) on 16 vCPUs (AMD EPYC), summing to 42 s.", "r²SCAN relaxation (5 atoms, 686 k-points, spin-polarised, 8 steps): 22 s on 4 vCPUs (AMD EPYC).", "r²SCAN relaxation (10 atoms, 7×7×7 k-mesh, spin-polarised, 7 steps): 19 s on 16 vCPUs (AMD EPYC).", "r²SCAN single point with band energies (10 atoms, 810 k-points, bands at 531 k-points, spin-polarised): 33 s on 16 vCPUs (AMD EPYC).", "Together these used 45 vCPU-minutes."]}}